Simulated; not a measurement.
{"formula": "MgZrTi2C", "space_group": "P4/mmm", "property": "electric field gradients and quadrupole couplings", "method": {"name": "r²SCAN", "program": "dft", "known_error": "In our tests on 74 crystals, none a known magnet or with a U, 83 quadrupole couplings lay typically 10% from the measured ones, but small ones can be far off, and in four salts with nearly degenerate d orbitals Fe's Mössbauer splittings were mostly 1.6 to 3 times too large."}, "notes": ["The gradients are for atoms at rest. Vzz is the tensor's principal value of largest size. A coupling is the size of eQVzz/h, for the isotope's tabulated quadrupole moment Q (Stone, IAEA, INDC(NDS)-0833, 2021).", "The gradients are those of the magnetic state, whose order, uneven filling of the orbitals or slight distortion can give a site a gradient or an asymmetry that the structure's symmetry forbids. Where it makes a site's atoms differ, the largest is given. An NQR line leaves out the hyperfine field of that order, which would split it."], "caution": "Some of these results are doubtful; see the notes after them.", "structure": {"cell": {"a": 4.282, "c": 4.556}, "sites": [["Mg", "1a", 0, 0, 0], ["Zr", "1c", 0.5, 0.5, 0], ["Ti", "2e", 0, 0.5, 0.5], ["C", "1d", 0.5, 0.5, 0.5]], "relaxed_in": "r²SCAN", "starting_structure": "a calculated one from the Alexandria database"}, "values": {"sites": {"Mg": {"Vzz_1e21_V_per_m2": 0.22, "asymmetry": 0.07, "isotope": "25Mg", "quadrupole_coupling_size_MHz": 1.04, "highest_NQR_line_MHz": 0.312}, "Zr": {"Vzz_1e21_V_per_m2": -20.0, "asymmetry": 0.01, "isotope": "91Zr", "quadrupole_coupling_size_MHz": 85.1, "highest_NQR_line_MHz": 25.5}, "Ti": {"Vzz_1e21_V_per_m2": -11.4, "asymmetry": 0.04, "Vzz_axis": "at right angles to c (towards a neighbouring C)", "isotope": "49Ti", "quadrupole_coupling_size_MHz": 68.0, "highest_NQR_line_MHz": 14.6}, "C": {"Vzz_1e21_V_per_m2": 0.12, "asymmetry": 0.45}}}, "ground_state": {"method": "r²SCAN", "program": "dft", "energy_above_hull_meV_per_atom": 88, "magnetic_order": "antiferromagnetic"}, "notes_on_the_results": {"notes": ["Among the atoms of Ti, Vzz lies along 2 different directions.", "At Mg, Zr and C, a coarser mesh of k-points may change the gradient by up to a quarter, or by 0.04 × 10²¹ V/m² where it is small.", "The remaining notes are on the crystal's structure and ground state.", "Only some starts reach its moments, and DFT often gives such a metal moments that the real one lacks, so this one's may not be real.", "In its magnetic order, a distortion strains the crystal by up to 0.2%, which is averaged out in the structure that is given."]}, "run_times": {"this_property": ["r²SCAN single point with electric field gradients, 2 runs (10 atoms, spin-polarised): 71 s (1,152 k-points) and 2.4 min (2,400 k-points) on 16 vCPUs (Intel Xeon)."]}}